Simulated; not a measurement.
{"formula": "Sc3VO7", "space_group": "C222_1", "property": "Seebeck coefficient against doping and temperature", "of": {"carriers": "holes"}, "method": {"name": "Boltzmann equation at a constant relaxation time, on r²SCAN's bands with spin–orbit coupling", "program": "The DFT code and BoltzTraP2 26.3.1", "known_error": "In our only tests with gaps over 1 eV in r²SCAN, on three oxides and TiCoSb, whose gaps reach 2.2 eV, it fell short of all 14 measured coefficients, typically by a third."}, "notes": ["BoltzTraP2 interpolated the bands from 98 k-points that symmetry leaves distinct, and misses further points near the edges by about 1 meV.", "Each mass is that of one parabolic band with as many holes and the same conductivity or Seebeck coefficient.", "The values without an axis are for grains of all orientations side by side.", "While one sign of carrier conducts, the coefficient depends on how the relaxation time changes with energy, and not on its length. The second set of values has scattering in proportion to the density of states, which in doped crystals missed measurements by more, nearly always falling short, and sometimes had the wrong sign.", "Doping only moves the Fermi level in the static crystal's bands, which is crude at 10²¹ per cm³. Phonon drag and polarons are left out, and whether the crystal can be so doped or so heated isn't calculated.", "The remaining notes are on the crystal's structure and ground state.", "The gap in r²SCAN is typically 20 to 30% too narrow, by our tests."], "caution": "Some of these results are doubtful; see the notes after them.", "structure": {"cell": {"a": 7.125, "b": 9.779, "c": 6.895}, "sites": [["Sc", "4a", 0.0582, 0, 0], ["Sc", "8c", 0.2294, 0.2712, 0.7621], ["V", "4a", 0.5133, 0, 0], ["O", "4b", 0, 0.1265, 0.25], ["O", "4b", 0, 0.5685, 0.25], ["O", "4b", 0, 0.8539, 0.25], ["O", "8c", 0.1711, 0.3713, 0.0558], ["O", "8c", 0.2049, 0.3735, 0.4761]], "relaxed_in": "r²SCAN", "starting_structure": "a guess, made by putting other elements into a known structure and scaling its cell"}, "values": {"net_doping_per_cm3": [1e+18, 1e+19, 1e+20, 1e+21], "seebeck_coefficient_microvolt_per_K": {"300 K": [568, 371, 189, 90], "600 K": [702, 504, 312, 154], "900 K": [777, 579, 383, 201]}, "seebeck_coefficient_with_scattering_by_density_of_states_microvolt_per_K": {"300 K": [500, 304, 122, -4], "600 K": [601, 403, 209, 44], "900 K": [673, 475, 278, 97]}, "seebeck_coefficient_by_axis_microvolt_per_K": {"a": {"300 K": [561, 364, 180, 69], "600 K": [681, 483, 291, 135], "900 K": [759, 561, 365, 186]}, "b": {"300 K": [584, 388, 211, 117], "600 K": [738, 540, 347, 179], "900 K": [800, 601, 404, 215]}, "c": {"300 K": [565, 368, 186, 86], "600 K": [695, 497, 305, 147], "900 K": [775, 577, 382, 202]}}, "conductivity_over_relaxation_time_1e18_per_ohm_m_s": {"300 K": [0.017, 0.17, 1.6, 12], "600 K": [0.012, 0.12, 1.2, 9.7], "900 K": [0.0087, 0.087, 0.85, 7.3]}, "conductivity_over_relaxation_time_by_axis_1e18_per_ohm_m_s": {"a": {"300 K": [0.026, 0.26, 2.5, 16], "600 K": [0.017, 0.17, 1.7, 12], "900 K": [0.011, 0.11, 1.1, 8.8]}, "b": {"300 K": [0.012, 0.12, 1.2, 13], "600 K": [0.012, 0.12, 1.1, 11], "900 K": [0.0092, 0.092, 0.92, 8.5]}, "c": {"300 K": [0.012, 0.12, 1.1, 8.4], "600 K": [0.0085, 0.085, 0.82, 6.3], "900 K": [0.0057, 0.057, 0.56, 4.8]}}, "undoped_seebeck_coefficient_microvolt_per_K": {"900 K": 88}, "undoped_seebeck_coefficient_with_scattering_by_density_of_states_microvolt_per_K": {"900 K": 286}, "undoped_seebeck_coefficient_by_axis_microvolt_per_K": {"a": {"900 K": 839}, "b": {"900 K": 549}, "c": {"900 K": -609}}, "undoped_conductivity_over_relaxation_time_1e18_per_ohm_m_s": {"900 K": 0.0001}, "undoped_conductivity_over_relaxation_time_by_axis_1e18_per_ohm_m_s": {"a": {"900 K": 8.3e-05}, "b": {"900 K": 8.3e-05}, "c": {"900 K": 0.00014}}, "undoped_carriers_of_each_sign_per_cm3": {"900 K": 6400000000000000.0}, "fermi_level_below_the_valence_band_top_eV": {"300 K": [-0.1, -0.04, 0.03, 0.15], "600 K": [-0.28, -0.16, -0.04, 0.11], "900 K": [-0.5, -0.32, -0.14, 0.05]}, "conductivity_mass_in_electron_masses": {"300 K": [1.7, 1.7, 1.8, 2.3], "600 K": [2.3, 2.3, 2.3, 2.9], "900 K": [3.2, 3.3, 3.3, 3.8]}, "seebeck_mass_in_electron_masses": {"300 K": [1.8, 1.8, 1.9, 3.2], "600 K": [2.5, 2.5, 2.6, 3.2], "900 K": [3.0, 3.0, 3.0, 3.2]}, "highest_power_factor_over_relaxation_time_1e10_W_per_m_K2_s": {"300 K": 10, "600 K": 23, "900 K": 30}, "doping_at_that_power_factor_per_cm3": {"300 K": 1e+21, "600 K": 1e+21, "900 K": 1e+21}, "seebeck_coefficient_at_that_power_factor_microvolt_per_K": {"300 K": 90, "600 K": 154, "900 K": 201}, "with_a_coefficient_of_at_least_100_microvolt_per_K": {"highest_power_factor_over_relaxation_time_1e10_W_per_m_K2_s": {"300 K": 9.3}, "doping_at_that_power_factor_per_cm3": {"300 K": 7e+20}, "seebeck_coefficient_at_that_power_factor_microvolt_per_K": {"300 K": 101}}, "gap_of_these_bands_eV": 1.81}, "ground_state": {"method": "r²SCAN", "program": "dft", "energy_above_hull_meV_per_atom": 70, "magnetic_order": "none"}, "notes_on_the_results": {"notes": ["The bands have a gap of 1.81 eV, against a gap of 1.81 eV without spin–orbit coupling.", "Within 0.3 eV of their top, the valence bands have maxima at the zone-boundary point k = (0, 1, 0) (one valley), at Γ (one valley, 0.12 eV lower), at Γ (one valley, 0.14 eV lower), at a point near k = (0, 0.44, 0) (2 valleys, in one spin–orbit branch, 0.24 eV lower) and further off at other points. Here k is in the reciprocal axes of the conventional cell. Valleys with a barrier of under 15 meV between them count as one. Where the coupling parts the spins, a valley that is named for a point may lie beside it.", "The undoped values hang on the gap, and the coefficient above all on the assumption that electrons and holes have the same relaxation time. At 900 K they hold only for a perfect crystal, since a real one's defects can outnumber so few carriers. At 900 K the coefficient can be tens of μV/K off, since the sums count no state over 18 kT from the Fermi level. At 300 and 600 K the gap is too wide for the sums to give them.", "The highest power factor is sought among the dopings of 10¹⁷ to 10²¹ per cm³ that give the coefficient the carriers' own sign, and leave the Fermi level within 0.5 eV of the gap. At 300, 600 and 900 K it is still rising at one of those limits. At 300 K its coefficient is under 100 μV/K in size, so the carriers' own conduction of heat would leave a poor thermoelectric."]}, "run_times": {"this_property": ["r²SCAN+SOC single point with band energies, 2 runs (22 atoms, 48 k-points): 34 s (bands at 39 k-points) and 68 s (bands at 95 k-points) on 16 vCPUs (AMD EPYC).", "BoltzTraP2, band interpolation and Boltzmann transport (22 atoms, 36 bands, 98 irreducible k-points): 11 s on 4 vCPUs (AMD EPYC).", "BoltzTraP2, band interpolation and search for valleys (22 atoms, 36 bands, 98 irreducible k-points): 4 s on 4 vCPUs (AMD EPYC).", "Together these used 28 vCPU-minutes."]}}